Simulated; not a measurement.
{"material": "P6₃/mmc Nb₄AlC₃(0001) on P4/nmm InBi(102)", "family": "joints between two conductors", "design": {"substrate": "InBi", "film": "Nb4AlC3", "fit": 1}, "method": "One abrupt interface between two stoichiometric slabs in vacuum, at 0 K, with the film strained to the substrate. Indices are on the axes of each space group's standard setting. Each crystal was relaxed beforehand in r²SCAN+rVV10 in VASP. The learned potential PET-MAD ranked its faces and endings, and with D3 chose the arrangement, and but for magnetic metals and some other magnets set the film's thinning and inner displacements and each slab's far face, which DFT holds as they are. r²SCAN+rVV10 in our DFT code (PAW, 480 eV, dipole correction) relaxed up to 6 Å on each side of the interface, and the same atoms of each slab alone, for up to three pairs of endings. The values are those of the pair with the highest work of separation less the cost of its two cuts, which is the potential's less what the bare slabs gain in DFT.", "check_against_measurements": {"summary": "The works were compared with published values for 30 pairs. The 6 pairs of solid elements, whose values rest on estimated surface energies, were 0.27 J/m² off (root mean square), but the 24 of a metal on a carbide, nitride or boride, mostly measured as liquid drops and then raised by 28% (the median by which the solid metals' calculated surface energies exceed their liquids' measured surface tensions), were 1.3 J/m² too high on average, and their differences hardly beat predicting none (1.15 against 1.26 J/m²). The work functions of 41 faces, nearly all of elements, were 0.31 eV off, and 0.11 eV too low on average. Works between other compounds, and the distance, are unchecked. About a fifth of the library was added after this comparison: most of its magnets, ordered alloys and semimetals, every crystal of over 24 atoms, and those with Pr, Nd or a noble gas.", "properties": {"work of separation": {"bar": "missed, with an error in a change of 1.18 J/m², against a bar of 0.45 and 1.44 for predicting no change", "least_change_taken_as_resolved": "1.45 J/m²"}, "contact potential": {"bar": "missed, with an error in a change of 0.41 eV, against a bar of 0.30 and 0.82 for predicting no change", "least_change_taken_as_resolved": "0.45 eV"}}}, "warnings": ["Nothing tests how far the two crystals would react in time, or whether this interface could be grown. Other faces, endings or oxygen contents can give very different values."], "caution": "Some of these results are doubtful; see the notes after them.", "substrate": {"formula": "InBi", "space_group": "P4/nmm", "lattice_lengths_A": [4.867, 4.867, 5.165], "face": "(102)", "cells_in_the_ending": 1, "outer_planes_before_relaxing": "Bi, In at 0.5 Å, In at 1.7 Å, Bi₂ at 2.2 Å (the cut goes through a plane of Bi₂, and leaves it partly filled, with Bi)", "on_the_relaxed_bare_face": "each element's outermost atom lies at a depth of 0.0 Å for Bi and 0.8 Å for In", "bare_work_function_eV": 4.22}, "film": {"formula": "Nb4AlC3", "space_group": "P6_3/mmc", "lattice_lengths_A": [3.135, 3.135, 24.262], "face": "(0001)", "cells_in_the_ending": 1, "outer_planes_before_relaxing": "Nb, C at 1.2 Å, Nb at 2.5 Å", "on_the_relaxed_bare_face": "each element's outermost atom lies at a depth of 0.0 Å for Nb, 1.1 Å for C and 9.6 Å for Al", "note": "The lattice lengths are the unstrained crystal's, and the bare levels the strained film's.", "bare_work_function_eV": 4.59}, "fit": "12 cells of Nb₄AlC₃(0001) on 2 of InBi(102), with [1-210] along [010], in 107.3 Å² and 144 atoms; the film is strained by +3.5% and +1.5% in the plane and −1.9% along its normal", "values": {"work_of_separation_J_per_m2": 2.72, "shortest_distance_across_A": 2.9, "contact_potential_eV": 0.37}, "standard_errors": {}, "definitions": {"work_of_separation_J_per_m2": "The energy to part the interface into two relaxed slabs, with the film still strained.", "shortest_distance_across_A": "The shortest distance between an atom of the substrate and one of the film.", "contact_potential_eV": "The film's work function less the substrate's, on the bare faces that join."}, "search": ["the learned potential PET-MAD, with D3's dispersion, relaxed 32 placings of 2 pairs of endings, and has a work of separation of 2.94 J/m² for this one", "InBi ends, before relaxing and in one cell of its face, in Bi, In at 0.5 Å, In at 1.7 Å, Bi₂ at 2.2 Å (the cut goes through a plane of Bi₂, and leaves it partly filled, with Bi)", "Nb₄AlC₃ ends, before relaxing and in one cell of its face, in Nb, C at 1.2 Å, Nb at 2.5 Å"], "other_endings": [], "bonding": "shortest distance across 2.90 Å (Nb–Bi, the film's atom first); contacts within 1.17 times their covalent radii and 0.7 Å of both atoms' shortest: Nb–Bi 16.8 per nm² at 2.90–3.19 Å, Nb–In 11.2 per nm² at 2.92–3.15 Å", "structure": {"cell_A": [[9.735, 0.0, 0.0], [0.0, 11.02, 0.0], [0.0, 0.0, 38.4]], "symbols": "Bi In In Bi Bi In In Bi Bi In In Bi Bi In In Bi Bi In In Bi Bi In In Bi Bi In In Bi Bi In In Bi Bi In In Bi Bi In In Bi Bi In In Bi Bi In In Bi Al Nb C Nb C Nb C Nb Al Nb C Nb C Nb C Nb Al Nb C Nb C Nb C Nb Al Nb C Nb C Nb C Nb Al Nb C Nb C Nb C Nb Al Nb C Nb C Nb C Nb Al Nb C Nb C Nb C Nb Al Nb C Nb C Nb C Nb Al Nb C Nb C Nb C Nb Al Nb C Nb C Nb C Nb Al Nb C Nb C Nb C Nb Al Nb C Nb C Nb C Nb", "substrate_atoms": 48, "positions_from_the_learned_potential_A": [[2.42, 1.46, 7.06], [2.43, 9.54, 7.69], [9.73, 0.65, 8.67], [9.73, 8.65, 9.15], [2.41, 5.75, 9.23], [2.44, 2.77, 9.82], [9.72, 4.87, 10.84], [0.01, 1.83, 11.46], [2.43, 9.98, 11.39], [2.43, 6.97, 12.01], [0.0, 9.14, 13.11], [0.0, 6.1, 13.64], [2.43, 3.31, 13.71], [2.43, 0.27, 14.25], [0.0, 2.8, 15.42], [9.44, 11.01, 16.37], [3.6, 7.67, 16.5], [2.65, 4.71, 16.59], [0.7, 8.2, 16.02], [0.6, 2.96, 19.31], [2.15, 10.79, 19.24], [3.58, 8.0, 19.38], [8.71, 10.84, 19.31], [0.6, 6.62, 19.42], [7.29, 1.46, 7.06], [7.3, 9.54, 7.69], [4.86, 0.65, 8.67], [4.86, 8.65, 9.15], [7.28, 5.75, 9.23], [7.3, 2.77, 9.82], [4.85, 4.87, 10.84], [4.88, 1.83, 11.46], [7.3, 9.98, 11.39], [7.3, 6.97, 12.01], [4.87, 9.14, 13.11], [4.87, 6.1, 13.64], [7.3, 3.31, 13.71], [7.3, 0.27, 14.25], [4.84, 2.53, 15.46], [4.93, 10.64, 16.19], [7.35, 7.83, 16.48], [9.2, 5.34, 16.82], [6.15, 5.02, 16.32], [3.82, 2.66, 19.22], [7.16, 2.63, 19.19], [7.36, 8.06, 19.37], [5.51, 10.73, 19.26], [5.46, 5.45, 19.36], [3.86, 0.84, 31.34], [5.48, 1.74, 29.16], [3.85, 2.66, 28.02], [3.85, 0.82, 26.74], [5.48, 1.72, 25.41], [3.85, 2.62, 24.1], [3.85, 0.79, 22.78], [5.49, 1.7, 21.67], [3.86, 6.35, 31.34], [5.48, 7.25, 29.16], [3.85, 8.17, 28.02], [3.85, 6.33, 26.74], [5.48, 7.23, 25.43], [3.87, 8.16, 24.13], [3.86, 6.3, 22.84], [5.47, 7.2, 21.71], [2.24, 9.1, 31.34], [3.85, 10.01, 29.16], [2.23, 10.92, 28.02], [2.23, 9.08, 26.74], [3.86, 10.0, 25.42], [2.24, 10.91, 24.11], [2.23, 9.06, 22.83], [3.83, 9.96, 21.69], [0.61, 0.84, 31.34], [2.23, 1.74, 29.16], [0.61, 2.66, 28.02], [0.61, 0.82, 26.74], [2.24, 1.72, 25.42], [0.62, 2.61, 24.12], [0.61, 0.78, 22.78], [2.23, 1.73, 21.66], [2.24, 3.59, 31.34], [3.85, 4.5, 29.16], [2.23, 5.41, 28.02], [2.23, 3.57, 26.74], [3.87, 4.46, 25.43], [2.25, 5.37, 24.15], [2.21, 3.55, 22.81], [3.87, 4.45, 21.71], [0.61, 6.35, 31.34], [2.23, 7.25, 29.16], [0.61, 8.17, 28.02], [0.61, 6.33, 26.74], [2.24, 7.24, 25.43], [0.61, 8.17, 24.15], [0.6, 6.31, 22.97], [2.19, 7.18, 21.81], [8.73, 9.1, 31.34], [0.61, 10.01, 29.16], [8.72, 10.92, 28.02], [8.72, 9.08, 26.74], [0.61, 10.02, 25.43], [8.7, 10.91, 24.1], [8.72, 9.06, 22.84], [0.62, 9.98, 21.7], [7.1, 0.84, 31.34], [8.72, 1.74, 29.16], [7.1, 2.66, 28.02], [7.1, 0.82, 26.74], [8.72, 1.73, 25.42], [7.1, 2.63, 24.11], [7.1, 0.79, 22.79], [8.72, 1.75, 21.68], [8.73, 3.59, 31.34], [0.61, 4.5, 29.16], [8.72, 5.41, 28.02], [8.72, 3.57, 26.74], [0.61, 4.47, 25.43], [8.7, 5.37, 24.14], [8.74, 3.56, 22.82], [0.61, 4.53, 21.75], [7.1, 6.35, 31.34], [8.72, 7.25, 29.16], [7.1, 8.17, 28.02], [7.1, 6.33, 26.74], [8.71, 7.24, 25.43], [7.08, 8.16, 24.13], [7.09, 6.3, 22.83], [8.75, 7.2, 21.8], [5.48, 9.1, 31.34], [7.1, 10.01, 29.16], [5.48, 10.92, 28.02], [5.48, 9.08, 26.74], [7.1, 10.0, 25.42], [5.48, 10.9, 24.09], [5.48, 9.06, 22.8], [7.11, 9.95, 21.7], [5.48, 3.59, 31.34], [7.1, 4.5, 29.16], [5.48, 5.41, 28.02], [5.48, 3.57, 26.74], [7.09, 4.47, 25.44], [5.48, 5.4, 24.12], [5.48, 3.55, 22.8], [7.08, 4.45, 21.7]], "relaxed_positions_A": [[2.42, 1.46, 7.06], [2.43, 9.54, 7.69], [9.73, 0.65, 8.67], [9.73, 8.65, 9.15], [2.41, 5.75, 9.23], [2.44, 2.77, 9.82], [9.72, 4.87, 10.84], [0.01, 1.83, 11.46], [2.43, 9.98, 11.39], [2.43, 6.97, 12.01], [0.0, 9.14, 13.11], [0.0, 6.1, 13.64], [2.43, 3.31, 13.71], [2.43, 0.27, 14.25], [0.02, 2.9, 15.45], [9.36, 11.13, 16.5], [3.39, 7.6, 16.54], [2.8, 4.56, 16.67], [0.61, 8.41, 15.94], [0.53, 3.02, 19.33], [2.08, 10.8, 19.29], [3.59, 8.02, 19.42], [8.67, 10.86, 19.39], [0.57, 6.48, 19.49], [7.29, 1.46, 7.06], [7.3, 9.54, 7.69], [4.86, 0.65, 8.67], [4.86, 8.65, 9.15], [7.28, 5.75, 9.23], [7.3, 2.77, 9.82], [4.85, 4.87, 10.84], [4.88, 1.83, 11.46], [7.3, 9.98, 11.39], [7.3, 6.97, 12.01], [4.87, 9.14, 13.11], [4.87, 6.1, 13.64], [7.3, 3.31, 13.71], [7.3, 0.27, 14.25], [4.85, 2.48, 15.45], [4.9, 10.61, 16.24], [7.26, 7.85, 16.48], [9.27, 5.45, 16.82], [6.2, 4.92, 16.34], [3.75, 2.7, 19.28], [7.12, 2.63, 19.26], [7.28, 8.09, 19.4], [5.43, 10.77, 19.33], [5.45, 5.47, 19.38], [3.81, 0.85, 31.43], [5.42, 1.76, 29.25], [3.8, 2.67, 28.11], [3.8, 0.83, 26.83], [5.43, 1.74, 25.52], [3.81, 2.67, 24.18], [3.81, 0.82, 22.89], [5.43, 1.74, 21.77], [3.81, 6.36, 31.43], [5.42, 7.27, 29.25], [3.8, 8.18, 28.11], [3.8, 6.34, 26.83], [5.42, 7.26, 25.52], [3.8, 8.19, 24.18], [3.81, 6.34, 22.92], [5.42, 7.24, 21.76], [2.18, 9.12, 31.43], [3.8, 10.02, 29.25], [2.18, 10.94, 28.11], [2.18, 9.1, 26.83], [3.8, 10.02, 25.51], [2.19, 10.93, 24.19], [2.17, 9.09, 22.92], [3.77, 10.0, 21.75], [0.56, 0.85, 31.43], [2.18, 1.76, 29.25], [0.56, 2.67, 28.11], [0.56, 0.83, 26.83], [2.18, 1.75, 25.51], [0.57, 2.65, 24.18], [0.56, 0.82, 22.89], [2.19, 1.76, 21.74], [2.18, 3.61, 31.43], [3.8, 4.51, 29.25], [2.18, 5.43, 28.11], [2.18, 3.59, 26.83], [3.81, 4.5, 25.52], [2.19, 5.42, 24.2], [2.18, 3.59, 22.92], [3.82, 4.49, 21.79], [0.56, 6.36, 31.43], [2.18, 7.27, 29.25], [0.56, 8.18, 28.11], [0.56, 6.34, 26.83], [2.18, 7.26, 25.52], [0.55, 8.2, 24.2], [0.55, 6.34, 22.98], [2.15, 7.24, 21.84], [8.67, 9.12, 31.43], [0.56, 10.02, 29.25], [8.67, 10.94, 28.11], [8.67, 9.1, 26.83], [0.56, 10.02, 25.52], [8.65, 10.93, 24.18], [8.67, 9.1, 22.91], [0.57, 10.04, 21.78], [7.05, 0.85, 31.43], [8.67, 1.76, 29.25], [7.05, 2.67, 28.11], [7.05, 0.83, 26.83], [8.67, 1.75, 25.52], [7.04, 2.67, 24.19], [7.04, 0.82, 22.9], [8.65, 1.77, 21.77], [8.67, 3.61, 31.43], [0.56, 4.51, 29.25], [8.67, 5.43, 28.11], [8.67, 3.59, 26.83], [0.56, 4.5, 25.52], [8.66, 5.41, 24.2], [8.68, 3.59, 22.93], [0.56, 4.5, 21.82], [7.05, 6.36, 31.43], [8.67, 7.27, 29.25], [7.05, 8.18, 28.11], [7.05, 6.34, 26.83], [8.66, 7.26, 25.52], [7.04, 8.18, 24.18], [7.04, 6.33, 22.91], [8.69, 7.25, 21.82], [5.43, 9.12, 31.43], [7.05, 10.02, 29.25], [5.42, 10.94, 28.11], [5.43, 9.1, 26.83], [7.04, 10.02, 25.51], [5.43, 10.94, 24.17], [5.42, 9.1, 22.89], [7.06, 9.99, 21.75], [5.43, 3.61, 31.43], [7.05, 4.51, 29.25], [5.42, 5.43, 28.11], [5.43, 3.59, 26.83], [7.04, 4.5, 25.52], [5.42, 5.43, 24.19], [5.42, 3.6, 22.89], [7.04, 4.48, 21.79]], "largest_force_eV_per_A": 0.038}, "notes_on_the_results": {"warnings": ["The joined cell has rearranged, moving an atom of Bi in InBi by 2.8 Å, and another search could end elsewhere.", "The calculated cell of InBi differs in shape from its measured one by over 5%, so the fit and the strains may not be the real crystal's.", "In the joined cell, through much of the slab of InBi, some distances between neighbours have changed by about 1.0 Å beyond any strain, so it may no longer have the structure that is named."]}, "run_times": ["structure search with the learned potential PET-MAD and D3 (144 atoms): 200 s on 16 vCPUs (AMD EPYC).", "r²SCAN+rVV10 relaxation of a slab in our DFT code, 3 runs (48 to 144 atoms): 53 to 477 s each on 16 vCPUs (AMD EPYC, Intel Xeon).", "r²SCAN+rVV10 single point of a slab in our DFT code (144 atoms): 169 s on 60 vCPUs (AMD EPYC).", "r²SCAN+rVV10 single point of a slab in our DFT code, 2 runs (48 to 96 atoms): 42 to 85 s each on 16 vCPUs (Intel Xeon)."]}